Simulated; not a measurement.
{"formula": "CuPdSbSe3", "space_group": "P2_12_12_1", "property": "Bader charges", "method": {"name": "r²SCAN, with Bader's analysis of the density", "program": "our DFT code", "known_error": "In our tests on over 100 crystals, our DFT code's and VASP's mean charges of an element differed by 0.01 e in the median, and by about 0.3 e at most, in perchlorates, where our DFT code's match a calculation with all the electrons."}, "notes": ["Sites are numbered by element in the order of the structure's list, and are given only where an element's atoms differ by 0.05 e or more.", "A Bader charge is not an oxidation state: in a salt it's usually smaller, and in an alloy it also counts how the atoms share the space.", "Our own script averages the atoms' charges, and gives any maximum of the density on a bond between two like atoms of a non-metal or metalloid to those atoms.", "The values leave out spin–orbit coupling.", "The remaining notes are on the crystal's structure and ground state.", "r²SCAN puts Cu's and Ag's filled d levels too high, so such a compound's gap is typically 0.6 to 1.1 eV too narrow, and can close."], "structure": {"cell": {"a": 5.195, "b": 7.931, "c": 13.363}, "sites": [["Cu", "4a", 0.0316, 0.1141, 0.4377], ["Pd", "4a", 0.009, 0.6344, 0.7503], ["Sb", "4a", 0.0531, 0.1247, 0.1314], ["Se", "4a", 0.2192, 0.1339, 0.9138], ["Se", "4a", 0.2316, 0.6303, 0.9155], ["Se", "4a", 0.2504, 0.6183, 0.2039]], "relaxed_in": "r²SCAN", "starting_structure": "a calculated one from the Open Quantum Materials Database"}, "values": {"mean_charges_e": {"Cu": 0.44, "Pd": 0.15, "Sb": 0.92, "Se": -0.5}, "charges_of_unlike_sites_e": {"Se1": -0.55, "Se2": -0.53, "Se3": -0.42}, "mean_basin_volumes_Å3": {"Cu": 14.7, "Pd": 19.8, "Sb": 25.6, "Se": 25.8}}, "ground_state": {"method": "r²SCAN", "program": "our DFT code", "energy_above_hull_meV_per_atom": 0, "magnetic_order": "none"}, "run_times": {"this_property": ["Our DFT code, r²SCAN single point with Bader charges (24 atoms, 105 k-points): 50 s on 16 vCPUs (AMD EPYC)."]}}